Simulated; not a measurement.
{"formula": "Ti5VC5", "space_group": "C2/m", "property": "orbital make-up of the electronic states", "method": {"name": "r²SCAN, with Löwdin's projections of the states", "program": "our DFT code", "known_error": "In our tests on 61 crystals, our DFT code and VASP agreed within 0.05 eV on a centre and 1 point on a share nine times in ten, but another choice of orbitals often changes a share by 10 to 60% of itself, and typically moves a centre by 0.1 eV, or by 0.3 for an early metal's d and 0.7 for a metal's p."}, "notes": ["Our DFT code projects the states on free atoms' orbitals, made orthogonal by Löwdin's method, and our own script averages over energy, so counts and shares are approximate.", "A shell's centre is the mean energy of the middle 80% of its filled states, over all its element's atoms, and its marks are the means around their 10% and 90% points. Its count includes its share of the bonds, so a formally empty shell has one too.", "Energies are from the Fermi level, and states are counted down to −17 eV. A shell may have gaps between its marks, so its centre is a mean and needn't be a level. Weight in a distant band can pull a mark far out, and the centre too.", "Densities of states are of both spins, and are converged to about 5%, except beside narrow peaks and in dips. Those at the Fermi level are averaged over about 0.1 eV, so beside a steep edge they take in its tail.", "The rest of the states lies in shells that aren't named, such as most elements' outer s, or in no orbital, as between the atoms. Most metals' empty p shells aren't projected on, so their neighbours' counts and shares take in part of that weight."], "values": {"filled_shells": {"Ti 3d": {"electrons_per_atom": 2.8, "centre_eV": -2.99, "lower_mark_eV": null, "upper_mark_eV": -0.7}, "V 3d": {"electrons_per_atom": 3.7, "centre_eV": -3.37, "lower_mark_eV": null, "upper_mark_eV": -1.0}, "C 2p": {"electrons_per_atom": 3.4, "centre_eV": -3.63, "lower_mark_eV": -5.3, "upper_mark_eV": -1.9}}, "states_at_the_fermi_level_per_eV_per_atom": 0.37, "mean_states_per_eV_per_atom_in_ranges_from_the_fermi_level": {"−1.5 to 0 eV": 0.31, "−0.3 to 0 eV": 0.31, "0 to 0.3 eV": 0.43, "0 to 1.5 eV": 0.57}, "shares_at_the_fermi_level_percent": {"Ti 3d": 71, "C 2p": 14, "V 3d": 12, "the rest": 3}, "states_at_the_fermi_level_per_eV_per_atom_of_its_element": {"Ti 3d": 0.57, "V 3d": 0.49, "C 2p": 0.11}}, "structure": {"cell": {"a": 9.571, "b": 4.285, "c": 6.08, "beta": 108.56}, "sites": [["Ti", "2a", 0, 0, 0], ["Ti", "4i", 0.323, 0, 0.1719], ["Ti", "4i", 0.3301, 0, 0.6537], ["V", "2c", 0, 0, 0.5], ["C", "2d", 0, 0.5, 0.5], ["C", "4i", 0.1652, 0, 0.3339], ["C", "4i", 0.1649, 0, 0.832]], "relaxed_in": "r²SCAN", "starting_structure": "a calculated one from the Alexandria database"}, "ground_state": {"method": "r²SCAN", "program": "our DFT code", "energy_above_hull_meV_per_atom": 75, "magnetic_order": "none"}, "notes_on_the_results": {"notes": ["Part of Ti 3d lies far down, among the s bands, which pull its lower mark down to −8.0 eV, so that isn't given as a value.", "Part of V 3d lies far down, among the s bands, which pull its lower mark down to −7.4 eV, so that isn't given as a value.", "Within 1.5 eV of the Fermi level the density of states, per eV and atom and averaged over about 0.1 eV, is highest (0.80) at +1.30 eV. Within 1.5 eV of the Fermi level it is lowest (0.18) at −0.80 eV."]}, "run_times": {"this_property": ["Our DFT code, r²SCAN single point with density of states (11 atoms, 486 k-points, 3,468-point k-mesh for the density of states): 42 s on 16 vCPUs (AMD EPYC)."]}}